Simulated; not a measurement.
{"formula": "BiMoO4", "space_group": "Pnc2", "property": "band gap", "method": {"name": "HSE06, without phonons or spin–orbit coupling", "program": "dft", "known_error": "In our one test on a magnet of a 4d or 5d metal HSE06's gap was about 2 eV wider than the measured one, and in 44 magnetic insulators of 3d metals it missed by 0.7 eV on average."}, "notes": ["Those differ slightly, which adds to the error of any difference between the runs, and can by itself fail a check.", "Whether the gap is direct is judged in the zone of the magnetic cell, which is twice as large as the crystal's primitive cell and folds its bands.", "Spin–orbit coupling, which is left out, may narrow or close this gap.", "In our tests on 266 insulators with bismuth, it took 0.45 eV off the gap in the median, and up to 1.7.", "An atomic sphere holds only a third to three quarters of a 4d or 5d ion's spin.", "The remaining notes are on the crystal's structure and ground state.", "The gap in r²SCAN+U may be too narrow, but a U on Mo or W can also open a gap in a crystal that is really a metal.", "r²SCAN+U can choose the wrong magnetic order, or give one to a crystal that really has none.", "A U can give moments to a compound with one d electron that really has none, as it does the metal SrVO₃, and VO₂, whose ions really pair."], "caution": "Some of these results are doubtful; see the notes after them.", "structure": {"cell": {"a": 5.202, "b": 5.437, "c": 5.565}, "sites": [["Bi", "2a", 0, 0, 0], ["Mo", "2b", 0.5, 0, 0.442], ["O", "4c", 0.2126, 0.1602, 0.3287], ["O", "4c", 0.3231, 0.7165, 0.1565]], "relaxed_in": "r²SCAN+U (U = 2.7 eV on Mo)", "starting_structure": "a calculated one from the Alexandria database"}, "values": {"band_gap_eV": 1.32, "gap_type": "indirect", "least_direct_gap_eV": 1.48, "band_gap_with_spin_orbit_eV": null, "sizes_of_the_largest_moments_within_atomic_spheres_μB": {"Mo": 0.45}}, "ground_state": {"method": "r²SCAN+U", "program": "dft", "energy_above_hull_meV_per_atom": 75, "band_gap_eV": 0.94, "band_gap_with_spin_orbit_eV": 0.81, "magnetic_order": "antiferromagnetic"}, "notes_on_the_results": {"notes": ["HSE06 can hold up moments and open a false gap in a compound of a 4d or 5d metal that is really a metal, as many ruthenates and molybdates are.", "HSE06 with spin–orbit coupling isn't set up here for magnets. The change that the coupling makes in r²SCAN+U would leave a gap of 1.19 eV, but what it does to this partly filled shell there needn't hold in HSE06.", "The remaining notes are on the crystal's structure and ground state.", "In its magnetic order, a distortion strains the crystal by up to 0.2% and shifts atoms by up to 0.01 Å, which is averaged out in the structure that is given."]}, "run_times": {"this_property": ["HSE06 single point with band energies (24 atoms, 24 k-points, bands at 8 k-points, spin-polarised): 2.5 min on 16 vCPUs (AMD EPYC).", "PBEsol+U single point, 2 runs (24 atoms, 8 k-points, spin-polarised): 9 to 10 s each on 4 vCPUs (AMD EPYC).", "PBEsol+U search for the lowest filling of the orbitals (24 atoms, 8 k-points, spin-polarised, light settings): 57 s on 4 vCPUs (AMD EPYC).", "HSE06 single point with band energies (24 atoms, 24 k-points, bands at 8 k-points, spin-polarised): 8.5 min on 16 vCPUs (AMD EPYC).", "Together these used 3.0 vCPU-hours."]}}